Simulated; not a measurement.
{"material": "Pd(001) on TiSi₂(010) (C49 structure)", "family": "metal films on ceramics with which they would react", "design": {"metal": "Pd(001)", "substrate": "C49-TiSi2(010)"}, "interface": "Pd(001) on TiSi₂(010) (C49 structure)", "metal_structure": "fcc", "model": "A clean film on a clean face, at 0 K. It is strained to a common cell with at least six of its atoms to a layer, and never to a smaller one or a multiple of that, even where the two lattices match, so it usually meets the face at many different sites. The work of adhesion is the work to part them, or twice the metal's surface energy if that is less. The contact angle follows from it by the Young–Dupré equation.", "method": "r²SCAN+rVV10 with PAW at 450 eV, in the DFT code. The learned potential PET-MAD searched for the face's reconstruction and the film's placing, and DFT relaxed the lowest that it found, with the ceramic's lower half held and the film's outer layers rigid. There is no dipole correction. Each material's crystal and surface energy, and an insulator's band edges, were calculated once beforehand, and aren't among this design's timed runs.", "check_against_measurements": {"summary": "This method failed its check. On 45 pairs that would react, changes in the work of adhesion were 1.3 J/m² from those of liquid drops, mostly read at second hand, where 0.45 was allowed and predicting none gives 0.94. Under half of the large changes had the right sign. The drops' works were divided by 0.78, for temperature. A real drop lies on the products of its reaction, while this film lies on the unreacted crystal. The angle was not scored, and the height and any barrier are unchecked.", "properties": {}}, "caution": "Some of these results are doubtful; see the notes after them.", "work_of_adhesion_J_per_m2": 4.2, "work_to_part_J_per_m2": 4.5, "work_to_part_before_sides_relax_J_per_m2": 5.42, "work_to_part_by_PET_MAD_J_per_m2": 3.96, "given_back_as_sides_relax_J_per_m2": {"film": 0.53, "ceramic": 0.39}, "contact_angle_degrees": 0, "metal_surface_energy_J_per_m2": 2.1, "ceramic_surface_energy_mean_of_both_faces_J_per_m2": 2.02, "first_layer_above_highest_ceramic_atom_angstrom": 1.19, "first_layer_to_nearest_ceramic_atom": {"Pd–Si": {"least_angstrom": 2.29, "mean_angstrom": 2.33, "film_atoms": 8, "film_atoms_near_the_least": 8, "near_means_within_angstrom": 0.35}, "Pd–Ti": {"least_angstrom": 2.78, "mean_angstrom": 2.81, "film_atoms": 8, "film_atoms_near_the_least": 8, "near_means_within_angstrom": 0.35}}, "in_the_top_angstrom_of_a_cell_of_the_bare_face": "1 Si and 1 Ti", "area_angstrom2": 62.7, "film_principal_strains": [0.0234, 0.0117], "angle_as_laid_between_film_shortest_in_plane_bond_and_face_shortest_repeat_degrees": 18.6, "k_mesh": [3, 3, 1], "crystals": ["TiSi₂ is indexed in Cmcm, with a = 3.521 Å, b = 13.469 Å, c = 3.562 Å, as DFT relaxed it. It started from the Materials Project's entry mp-1077503, which PET-MAD relaxed first."], "structure_relaxed_by_PET_MAD": {"cell_angstrom": [[-7.043, 3.562, 0.0], [-3.521, -7.125, 0.0], [0.0, 0.0, 30.613]], "elements": ["Si", "Si", "Si", "Si", "Si", "Ti", "Ti", "Ti", "Ti", "Ti", "Si", "Si", "Si", "Si", "Si", "Si", "Si", "Si", "Si", "Si", "Ti", "Ti", "Ti", "Ti", "Ti", "Si", "Si", "Si", "Si", "Si", "Si", "Si", "Si", "Si", "Si", "Ti", "Ti", "Ti", "Ti", "Ti", "Si", "Si", "Si", "Si", "Si", "Si", "Si", "Si", "Si", "Si", "Ti", "Ti", "Ti", "Ti", "Ti", "Si", "Si", "Si", "Si", "Si", "Pd", "Pd", "Pd", "Pd", "Pd", "Pd", "Pd", "Pd", "Pd", "Pd", "Pd", "Pd", "Pd", "Pd", "Pd", "Pd", "Pd", "Pd", "Pd", "Pd", "Pd", "Pd", "Pd", "Pd", "Pd", "Pd", "Pd", "Pd", "Pd", "Pd", "Pd", "Pd"], "positions_angstrom": [[-7.048, -2.677, 5.5], [-7.048, 0.886, 5.5], [-3.527, -2.677, 5.5], [-3.527, 0.886, 5.5], [-3.527, -6.239, 5.5], [-5.286, -0.895, 5.985], [-5.286, 2.667, 5.985], [-1.765, -0.895, 5.985], [-5.286, -4.457, 5.985], [-8.808, -0.895, 5.985], [-5.285, -2.674, 7.952], [-5.285, 0.888, 7.952], [-1.764, -2.674, 7.952], [-1.764, 0.888, 7.952], [-8.806, -2.674, 7.952], [-7.046, -0.893, 7.958], [-7.046, 2.67, 7.958], [-3.524, -0.893, 7.958], [-7.046, -4.455, 7.958], [-3.524, -4.455, 7.958], [-7.044, -2.673, 9.954], [-7.044, 0.89, 9.954], [-3.522, -2.673, 9.954], [-3.522, 0.89, 9.954], [-3.522, -6.235, 9.954], [-5.282, -0.891, 10.545], [-5.282, 2.672, 10.545], [-1.761, -0.891, 10.545], [-5.282, -4.453, 10.545], [-8.804, -0.891, 10.545], [-5.279, -2.673, 12.136], [-5.276, 0.889, 12.139], [-1.758, -2.674, 12.139], [-1.759, 0.89, 12.139], [-8.799, -2.672, 12.14], [-7.035, -0.895, 12.736], [-7.038, 2.671, 12.708], [-3.52, -0.895, 12.737], [-7.034, -4.451, 12.739], [-3.52, -4.451, 12.736], [-7.033, -2.672, 14.746], [-7.045, 0.897, 14.716], [-3.519, -2.67, 14.744], [-3.514, 0.891, 14.734], [-3.506, -6.239, 14.715], [-5.28, -0.89, 14.764], [-5.282, 2.664, 14.734], [-1.75, -0.881, 14.734], [-5.274, -4.45, 14.765], [-8.799, -0.889, 14.752], [-5.275, -2.672, 16.761], [-5.327, 0.896, 16.686], [-1.75, -2.624, 16.68], [-1.702, 0.88, 16.685], [-8.804, -2.721, 16.681], [-7.083, -0.837, 17.449], [-7.036, 2.672, 18.009], [-3.463, -0.853, 17.426], [-7.08, -4.494, 17.399], [-3.468, -4.508, 17.457], [-10.381, 0.731, 19.039], [-7.604, 0.686, 19.202], [-12.542, -3.872, 19.206], [-9.984, -2.468, 19.206], [-7.213, -2.514, 19.032], [-12.15, 2.867, 19.044], [-8.563, -5.03, 19.19], [-12.494, -1.086, 19.037], [-12.318, 0.892, 21.13], [-9.678, 1.773, 21.337], [-14.081, -2.667, 21.139], [-11.45, -1.778, 21.336], [-8.798, -0.886, 21.127], [-6.147, -0.0, 21.34], [-10.554, -4.454, 21.178], [-7.915, -3.547, 21.332], [-10.558, 0.001, 23.167], [-7.917, 0.892, 23.167], [-12.318, -3.561, 23.167], [-9.677, -2.67, 23.167], [-7.036, -1.78, 23.167], [-11.438, 2.673, 23.167], [-8.797, -5.342, 23.167], [-13.199, -0.889, 23.167], [-12.318, 0.892, 25.113], [-9.677, 1.783, 25.113], [-14.079, -2.67, 25.113], [-11.438, -1.78, 25.113], [-8.797, -0.889, 25.113], [-6.156, 0.001, 25.113], [-10.558, -4.452, 25.113], [-7.917, -3.561, 25.113]]}, "structure_relaxed_by_DFT": {"cell_angstrom": [[-7.043, 3.562, 0.0], [-3.521, -7.125, 0.0], [0.0, 0.0, 30.613]], "elements": ["Si", "Si", "Si", "Si", "Si", "Ti", "Ti", "Ti", "Ti", "Ti", "Si", "Si", "Si", "Si", "Si", "Si", "Si", "Si", "Si", "Si", "Ti", "Ti", "Ti", "Ti", "Ti", "Si", "Si", "Si", "Si", "Si", "Si", "Si", "Si", "Si", "Si", "Ti", "Ti", "Ti", "Ti", "Ti", "Si", "Si", "Si", "Si", "Si", "Si", "Si", "Si", "Si", "Si", "Ti", "Ti", "Ti", "Ti", "Ti", "Si", "Si", "Si", "Si", "Si", "Pd", "Pd", "Pd", "Pd", "Pd", "Pd", "Pd", "Pd", "Pd", "Pd", "Pd", "Pd", "Pd", "Pd", "Pd", "Pd", "Pd", "Pd", "Pd", "Pd", "Pd", "Pd", "Pd", "Pd", "Pd", "Pd", "Pd", "Pd", "Pd", "Pd", "Pd", "Pd"], "positions_angstrom": [[-7.048, -2.677, 5.5], [-7.048, 0.886, 5.5], [-3.527, -2.677, 5.5], [-3.527, 0.886, 5.5], [-3.527, -6.239, 5.5], [-5.286, -0.895, 5.985], [-5.286, 2.667, 5.985], [-1.765, -0.895, 5.985], [-5.286, -4.457, 5.985], [-8.808, -0.895, 5.985], [-5.285, -2.674, 7.952], [-5.285, 0.888, 7.952], [-1.764, -2.674, 7.952], [-1.764, 0.888, 7.952], [-8.806, -2.674, 7.952], [-7.046, -0.893, 7.958], [-7.046, 2.67, 7.958], [-3.524, -0.893, 7.958], [-7.046, -4.455, 7.958], [-3.524, -4.455, 7.958], [-7.044, -2.673, 9.954], [-7.044, 0.89, 9.954], [-3.522, -2.673, 9.954], [-3.522, 0.89, 9.954], [-3.522, -6.235, 9.954], [-5.282, -0.891, 10.545], [-5.282, 2.672, 10.545], [-1.761, -0.891, 10.545], [-5.282, -4.453, 10.545], [-8.804, -0.891, 10.545], [-5.283, -2.672, 12.135], [-5.28, 0.89, 12.139], [-1.763, -2.673, 12.139], [-1.765, 0.891, 12.139], [-8.803, -2.67, 12.139], [-7.041, -0.892, 12.7], [-7.044, 2.672, 12.681], [-3.524, -0.894, 12.703], [-7.042, -4.45, 12.703], [-3.525, -4.452, 12.7], [-7.041, -2.677, 14.729], [-7.055, 0.895, 14.708], [-3.524, -2.667, 14.729], [-3.522, 0.89, 14.731], [-3.511, -6.239, 14.708], [-5.289, -0.893, 14.738], [-5.287, 2.662, 14.716], [-1.757, -0.882, 14.717], [-5.276, -4.451, 14.737], [-8.804, -0.891, 14.732], [-5.283, -2.673, 16.717], [-5.333, 0.892, 16.649], [-1.759, -2.63, 16.644], [-1.712, 0.89, 16.649], [-8.805, -2.715, 16.643], [-7.093, -0.846, 17.472], [-7.041, 2.672, 17.895], [-3.478, -0.852, 17.435], [-7.09, -4.493, 17.446], [-3.472, -4.499, 17.473], [-10.373, 0.76, 19.01], [-7.628, 0.728, 19.156], [-12.513, -3.859, 19.152], [-9.975, -2.511, 19.157], [-7.232, -2.541, 19.01], [-12.181, 2.882, 19.015], [-8.617, -5.053, 19.16], [-12.464, -1.102, 19.016], [-12.322, 0.891, 21.088], [-9.677, 1.781, 21.312], [-14.081, -2.672, 21.082], [-11.438, -1.786, 21.317], [-8.801, -0.89, 21.066], [-6.163, 0.006, 21.316], [-10.564, -4.452, 21.169], [-7.925, -3.563, 21.314], [-10.562, 0.0, 23.109], [-7.92, 0.891, 23.109], [-12.322, -3.562, 23.109], [-9.681, -2.672, 23.109], [-7.04, -1.781, 23.109], [-11.442, 2.672, 23.109], [-8.801, -5.343, 23.109], [-13.203, -0.89, 23.109], [-12.322, 0.891, 25.055], [-9.681, 1.782, 25.055], [-14.083, -2.672, 25.055], [-11.442, -1.781, 25.055], [-8.801, -0.89, 25.055], [-6.16, 0.0, 25.055], [-10.562, -4.453, 25.055], [-7.92, -3.562, 25.055]]}, "work_of_adhesion_is_capped": "The calculated work to part is larger than the metal's own work of cohesion, so the work of adhesion is the latter. The work to part is the interface's, and a margin of under about 0.1 J/m² doesn't settle which would break first.", "notes_on_the_results": {"warnings": ["The first layer's atoms have moved sideways against one another by 0.6 Å in rms, so that layer has turned or rearranged under the rest of the film, and the results are for that structure. In PET-MAD this placing takes 3.96 J/m² to part, against a median of 3.96 for all 16.", "The ceramic's top, from which the height is taken, is at its highest Si, and 0.73 Å above the bare face's. Of the atoms in its outer 1 Å, 5 of 5 Si have risen by 0.28 to 0.74 Å. The rest have kept their heights within 0.1 Å.", "The ceramic itself would cleave for less than the work of adhesion, at 4.03 J/m².", "By PET-MAD's energies of known phases, these two would react, by 0.51 eV an atom. This is their contact before any new phase has grown."]}, "run_times": ["search of a film's placings with PET-MAD (92 atoms): 99 s on 16 vCPUs (AMD EPYC).", "r²SCAN+rVV10 relaxation of a slab, 5 runs (32 to 92 atoms): 20 to 311 s each on 16 vCPUs (AMD EPYC)."]}